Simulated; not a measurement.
{"formula": "Ba3Cr2S6", "space_group": "R-3c", "property": "electric field gradients and quadrupole couplings", "method": {"name": "r²SCAN", "program": "dft", "known_error": "In our tests on 74 crystals, none a known magnet or with a U, 83 quadrupole couplings lay typically 10% from the measured ones, but small ones can be far off, and in four salts with nearly degenerate d orbitals Fe's Mössbauer splittings were mostly 1.6 to 3 times too large."}, "notes": ["The gradients are for atoms at rest. Vzz is the tensor's principal value of largest size. A coupling is the size of eQVzz/h, for the isotope's tabulated quadrupole moment Q (Stone, IAEA, INDC(NDS)-0833, 2021). A site's number counts its element's sites in the structure's order.", "The gradients are those of the magnetic state, whose order, uneven filling of the orbitals or slight distortion can give a site a gradient or an asymmetry that the structure's symmetry forbids. Where it makes a site's atoms differ, the largest is given. An NQR line leaves out the hyperfine field of that order, which would split it.", "The remaining notes are on the crystal's structure and ground state.", "The measured crystal that matches it was made under high pressure, and may be only metastable at normal pressure.", "r²SCAN can choose the wrong magnetic order, or give one to a crystal that really has none."], "caution": "Some of these results are doubtful; see the notes after them.", "values": {"sites": {"Ba": {"Vzz_1e21_V_per_m2": 8.6, "asymmetry": 0.83, "isotope": "137Ba", "quadrupole_coupling_size_MHz": 49.1, "highest_NQR_line_MHz": 27.2}, "Cr1": {"Vzz_1e21_V_per_m2": 1.93, "asymmetry": 0.0, "isotope": "53Cr", "quadrupole_coupling_size_MHz": 7.0, "highest_NQR_line_MHz": 3.5}, "Cr2": {"Vzz_1e21_V_per_m2": -0.55, "asymmetry": 0.0, "isotope": "53Cr", "quadrupole_coupling_size_MHz": 2.0, "highest_NQR_line_MHz": 1.0}, "S": {"Vzz_1e21_V_per_m2": -5.58, "asymmetry": 0.34, "Vzz_axis": "at 89° to its shortest bond (to Cr)", "isotope": "33S", "quadrupole_coupling_size_MHz": 9.37, "highest_NQR_line_MHz": 4.77}}}, "structure": {"cell": {"a": 11.906, "c": 12.814}, "sites": [["Ba", "18e", 0.385, 0, 0.25], ["Cr", "6a", 0, 0, 0.25], ["Cr", "6b", 0, 0, 0], ["S", "36f", 0.0317, 0.1707, 0.3784]], "relaxed_in": "r²SCAN", "starting_structure": "a measured one from the Crystallography Open Database"}, "ground_state": {"method": "r²SCAN", "program": "dft", "energy_above_hull_meV_per_atom": 26, "magnetic_order": "ferrimagnetic"}, "notes_on_the_results": {"notes": ["By Löwdin's projections, S's p orbital along the axis of Vzz holds 1.67 electrons, and the two across it 1.55 each on average. These counts move charge from anions to cations, so they compare only between sites with like neighbours, and to about 0.03 electron. So small an imbalance says little about the gradient.", "Where the asymmetry is near 1, Vzz's sign and axis say little.", "The remaining notes are on the crystal's structure and ground state.", "Without a U, the gap in r²SCAN of a compound with moments on an open d shell can be several times too narrow."]}, "run_times": {"this_property": ["r²SCAN single point with electric field gradients (22 atoms, 108 k-points, spin-polarised): 32 s on 16 vCPUs (Intel Xeon).", "r²SCAN single point (22 atoms, 108 k-points, spin-polarised): 50 s on 16 vCPUs (AMD EPYC).", "Together these used 22 vCPU-minutes."]}}